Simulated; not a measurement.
{"formula": "ZnTa2O6", "space_group": "P4_2/mnm", "property": "the electronic and static permittivities, Born charges and optical vibrations at Γ", "method": {"name": "the dielectric response, starting from the crystal as relaxed in HSE06+D3", "program": "our DFT code", "run_in": "HSE06+D3", "by_quantity": ["birefringence: HSE06+D3, of the electrons alone, at long wavelengths; in size", "refractive index: HSE06+D3, of the electrons alone, at long wavelengths"], "in_general": "Perturbation theory gives the electronic permittivity and, except in most magnets, the Born charges. Where it can't take the ground state's functional, another stands in. Harmonic vibrations give the ions' part. Against measurements, r²SCAN's electronic permittivity was typically 5% off (HSE06's 2%), at worst 31% high or 66% low, and the top frequency 3%. Across 120 crystals, r²SCAN's static permittivity was typically 4% off below 20, and 21% above. Our DFT code gives the electrons' response and force constants. A repeat uses VASP. Our own scripts take slopes where runs give only forces or Berry phases, impose symmetry and sum rules, find the modes, and apply Gonze and Lee's formulas.", "caveats": ["Our DFT code calculated the response to a field and the vibrations at Γ by perturbation theory in HSE06+D3, for the relaxed crystal. The force constants come from a coarser k-mesh than usual, and are corrected by the change that r²SCAN shows between the two. The field's k-mesh was a little too coarse. So the response is corrected by two thirds of the change that r²SCAN shows from that mesh to a converged one, since HSE06's electronic permittivity changed by about that share in our tests.", "Those differ slightly, which adds to the error of any difference between the runs, and can by itself fail a check.", "This is the trirutile form. The usual form is orthorhombic, so a measurement may be of that."]}, "values": {"electronic_permittivity": 4.67, "static_permittivity": 35.0, "refractive_index": 2.16, "birefringence": 0.077, "lowest_optical_vibration_at_Γ_in_cm⁻¹": 36, "highest_vibration_at_Γ_without_the_longitudinal_shift_in_cm⁻¹": 920, "highest_vibration_at_Γ_with_the_longitudinal_shift_in_cm⁻¹": 920}, "structure": {"cell": {"a": 4.712, "c": 9.15}, "sites": [["Zn", "2a", 0, 0, 0], ["Ta", "4e", 0, 0, 0.3321], ["O", "4f", 0.3114, 0.3114, 0], ["O", "8j", 0.2957, 0.2957, 0.3229]], "relaxed_in": "HSE06+D3", "starting_structure": "a calculated one from the Materials Cloud three-dimensional crystals database, as copied in the data set Massive Atomic Diversity"}, "notes_on_the_results": {"notes": ["Our DFT code calculated the response to a field and the vibrations at Γ by perturbation theory in HSE06+D3, for the relaxed crystal. The force constants come from a coarser k-mesh than usual, and are corrected by the change that r²SCAN shows between the two. The field's k-mesh was a little too coarse. So the response is corrected by two thirds of the change that r²SCAN shows from that mesh to a converged one, since HSE06's electronic permittivity changed by about that share in our tests. Uncorrected, its mean is 4.64.", "Electronic permittivity ε∞, with the ions held: 4.55 in the plane of a and b and 4.89 along c, with a mean of 4.67. Well below the gap and above the vibrations, the mean gives a refractive index of 2.160, and the birefringence is 0.077, with the higher index for a field along c.", "Born charges in e, as means over directions: Zn +2.64 (principal values +2.29, +2.79 and +2.84), Ta +7.18 (principal values +6.15, +7.66 and +7.73), O1 −2.66 (principal values −3.96, −2.77 and −1.25), O2 −2.92 (principal values −5.30, −2.11 and −1.35).", "Static permittivity, with the ions free and the cell held: 36.0 in the plane of a and b and 33.0 along c, with a mean of 35.0. Of the 30.3 that the ions add to the mean, 12.6 comes from the vibration at 209 cm⁻¹ (kinetic energy 71% O and 23% Ta), 7.73 from that at 280 cm⁻¹ (74% O and 25% Ta) and 4.00 from that at 163 cm⁻¹ (79% Zn and 12% O). The lowest vibration that adds 0.1 or more is at 98 cm⁻¹ (76% Zn and 22% Ta), and adds 0.43. The polar vibrations' mean frequency, weighted by what each adds and taken over inverse squares, is 216 cm⁻¹.", "Optical vibrations at Γ, without the longitudinal shift, run from 36 to 920 cm⁻¹, and number 51. The lowest one's kinetic energy is 99% Ta, and the highest one's 99% O. With the field that a long polar wave brings, the polar vibrations reach 910 cm⁻¹ at most, so the highest frequency is still the 920 of one that isn't polar."]}, "run_times": {"this_calculation": ["Our DFT code, HSE06+D3 DFPT Γ-point phonons with their ground state (18 atoms, 18 k-points): 86 s on 16 vCPUs (AMD EPYC).", "Our DFT code, r²SCAN DFPT Γ-point phonons with their ground state (18 atoms, 18 k-points): 47 s on 4 vCPUs (Intel Xeon).", "Our DFT code, r²SCAN DFPT Γ-point phonons with their ground state (18 atoms, 75 k-points): 18 s on 16 vCPUs (AMD EPYC).", "Our DFT code, HSE06 single point (18 atoms, 18 k-points): 12 s on 16 vCPUs (AMD EPYC).", "Our DFT code, HSE06 DFPT permittivity and Born charges with their ground state (18 atoms, 18 k-points): 1.7 min on 16 vCPUs (AMD EPYC).", "Our DFT code, r²SCAN DFPT permittivity and Born charges with their ground state (18 atoms, 18 k-points): 61 s on 4 vCPUs (Intel Xeon).", "Our DFT code, r²SCAN DFPT permittivity and Born charges with their ground state (18 atoms, 75 k-points, 75-point k-mesh for the density and further k-points of its own for the field's response): 9 s on 16 vCPUs (AMD EPYC).", "Together these used 68 vCPU-minutes."]}}